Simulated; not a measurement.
{"title": "Infrared bands before and after a step. Ligand exchange on a hydrogen-ended face, on Si(100)-(2×1), with one H on each dimer atom: SiMe₃Cl binds at Si–H and loses Cl as HCl", "sort": "ligand exchange on a hydrogen-ended face", "process": "Steps of this sort occur in an inhibitor's adsorption for area-selective deposition. These molecules and this surface are one of many combinations that were calculated for comparison, and need not be a working process.", "equation": "Si–H* + SiMe₃Cl → Si–SiMe₃* + HCl", "notation": "A star marks what is bound to the surface. Me is methyl.", "surface": "Si(100)-(2×1), with one H on each dimer atom", "molecules": ["SiMe₃Cl, chlorotrimethylsilane", "HCl, hydrogen chloride"], "series": [{"series": "on several surfaces: SiMe₃Cl binds at X–H and loses Cl as HCl", "what_changes": "the surface", "here": "Si(100)-(2×1), with one H on each dimer atom"}, {"series": "on Si(100)-(2×1), with one H on each dimer atom: SiMe₃L binds at Si–H and loses L as HL", "what_changes": "the ligand L", "here": "Cl"}, {"series": "on Si(100)-(2×1), with one H on each dimer atom: a precursor of Si binds at Si–H and loses Cl as HCl", "what_changes": "the rest of the precursor", "here": "SiMe₃Cl"}], "method": {"structures": "The slab was cut from the bulk crystal, with 7 atomic layers and an H-capped back. The lowest 2 layers and their H are held. The cell has r²SCAN+rVV10's own lattice constants. This is the flat monohydride, whereas a wafer that was last cleaned in HF is rougher and richer in H. A learned potential (or in a few steps a rule) proposed the step's product, and r²SCAN+rVV10 in our DFT code relaxed it and the surface before the step. Lower forms may exist. The periodic cell is 10.87 by 10.87 Å at 90°, with about 10 Å of vacuum along z. For this record each method relaxed all but the 32 held atoms again, in that same cell, by our quasi-Newton optimiser on VASP's forces, to 0.015 eV/Å unless a doubt says otherwise.", "dft": "Plane-wave PAW DFT in VASP 6.6.1, with a cutoff of 520 eV, a 2×2 mesh of k-points shifted from Γ by 0.5 and 0.5 of a step, Gaussian smearing of 0.01 eV, a dipole correction, and no spin unless a note says so. A value is r²SCAN+rVV10's unless it names another method.", "vibrations": "Each method's force constants are from central differences of its forces, at ±0.03 Å, or ±0.015 Å for an H on C, N, O, F or another H. Only the atoms whose positions are listed move: the added and the reacting groups, some other groups whose bond to H the step stretches, shortens or turns, and some of the atoms that hold them. The others are held in place, and atoms that a translation of the slab relates share their constants.", "bands": "A band gathers nearby modes with one assignment, and gives their summed intensity and their mean wavenumber, weighted by the intensities of r²SCAN+rVV10's modes. Another method's modes, and those with every moving H replaced by D, are matched by overlap, and left out where that is poor. Modes under 300 cm⁻¹ aren't given, nor the slab's own, nor most that are dark because like groups move out of phase. A band's coupling is the kinetic energy that the held neighbours would have as free masses, as a share of its own. It's stated from 4%, where the band is less sure, and the band is left out from 8%, or from 30% for a ligand's own motion. Some that are given still lie among the slab's own phonons, and would mix with them.", "assignments": "Our code makes the assignments, by each bond's share of the potential energy and the bends' kinetic energies. Shares are rough for bends, and for bonds in a ring or a bridge, so a name with a share under half is unsure too. “On” lists a group's bonded neighbours, and a dash says nothing of a bond's order. Symmetric and antisymmetric compare a bridge's bonds to like atoms, and otherwise the like bonds of the atom that is named first. A force constant is the Cartesian one between the bond's two atoms, along the bond, and not a valence one.", "intensities": "An intensity is the usual double-harmonic one, per mole of cells, for only the named directions of the field. The normal one is from the slope of the whole cell's dipole, so it includes the slab's screening, and is that for a field in the vacuum. That slope is found from the forces in fields of ±0.1 V/Å. The in-plane one sums both directions, from PBEsol's Born charges by perturbation theory, with no dipole correction. These are rough on so few k-points, and what their sum misses zero by is taken off the slab's own heavy atoms. ", "anharmonicity": "“With anharmonicity” is an estimate for stretches of H, which takes each bond as a Morse oscillator whose exponent is from DFT's forces at ±0.06 Å, with one exponent for all of a carbon's H. It's rough for hydrogen-bonded groups."}, "known_errors": ["Against 31 measured bands of groups on semiconductors, r²SCAN+rVV10's wavenumbers (with anharmonicity for stretches of H, and otherwise harmonic) are a median 0.6% off, or 12 cm⁻¹, with 12 too high. 30 are within 6%, and the worst is 7% off. Of 23 differences of 20 cm⁻¹ or more between like bands, 23 have the right sign, and their median error is 30%. That passed our marks, which were a median of 2.5%, nine in ten within 6%, four signs in five, and differences to 50%.", "Intensities weren't checked on surfaces. In 21 measured bands of 8 small gases, r²SCAN+rVV10's are a median 18% off, and lie between 0.7 and 1.6 times the measured ones, which are themselves unsure by 10 to 20%.", "The former's intensities of over 10 km/mol changed by a median of under 1% (at most 87%).", "The former's intensities of over 10 km/mol changed by a median 3% (at most 25%).", "Wavenumbers are unscaled, and are for this one structure at rest, with its periodic images moving in phase. Overtones, Fermi resonances, line widths, temperature, other conformers and sites, and coupling to groups that are held are all left out."], "before_the_step": {"moving_atoms": "Si₂H₂", "modes_given": "6 of 12", "bands": [{"assignment": "Si–H stretch of SiH on three Si", "at": "Si52 Si55", "modes": 2, "harmonic_per_cm": {"r²SCAN+rVV10": 2156, "rev-vdW-DF2": 2081, "PBEsol": 2095}, "with_anharmonicity_per_cm": 2075, "harmonic_with_D_per_cm": 1551, "bond_Å": {"r²SCAN+rVV10": 1.493, "rev-vdW-DF2": 1.505, "PBEsol": 1.506}, "force_constant_eV_per_Å2": 16.1}, {"assignment": "bend of SiH on three Si", "at": "Si52 Si55", "modes": 4, "harmonic_per_cm": {"r²SCAN+rVV10": 619, "rev-vdW-DF2": 592, "PBEsol": 583}, "range_per_cm": [613, 621], "harmonic_with_D_per_cm": 458, "normal_intensity_km_per_mol": {"r²SCAN+rVV10": 0.5, "rev-vdW-DF2": 0.4, "PBEsol": 0.3}}], "agreement": "rev-vdW-DF2's wavenumbers lie a mean 3.9% below r²SCAN+rVV10's. PBEsol's wavenumbers lie a mean 4.3% below r²SCAN+rVV10's.", "positions_Å": "Si52 4.93 3.23 13.69; Si55 8.66 -0.51 13.69; H76 5.31 2.85 15.09; H79 8.28 -0.13 15.09"}, "after_the_step": {"moving_atoms": "Si₃C₃H₁₀", "modes_given": "31 of 48", "bands": [{"assignment": "antisymmetric C–H stretch of CH₃ on Si", "at": "C82 C86 C90", "modes": 6, "harmonic_per_cm": {"r²SCAN+rVV10": 3098, "rev-vdW-DF2": 3008, "PBEsol": 3031}, "range_per_cm": [3087, 3115], "by_field_per_cm": {"normal": 3090, "in_plane": 3104}, "with_anharmonicity_per_cm": 2969, "harmonic_with_D_per_cm": 2291, "normal_intensity_km_per_mol": {"r²SCAN+rVV10": 14, "rev-vdW-DF2": 14, "PBEsol": 7.3}, "in_plane_intensity_km_per_mol": {"PBEsol": 16}, "bond_Å": {"r²SCAN+rVV10": 1.093, "rev-vdW-DF2": 1.103, "PBEsol": 1.104}, "force_constant_eV_per_Å2": 30.2}, {"assignment": "symmetric C–H stretch of CH₃ on Si", "at": "C82 C86 C90", "modes": 3, "harmonic_per_cm": {"r²SCAN+rVV10": 3010, "rev-vdW-DF2": 2928, "PBEsol": 2941}, "with_anharmonicity_per_cm": 2882, "harmonic_with_D_per_cm": 2162, "normal_intensity_km_per_mol": {"r²SCAN+rVV10": 9.7, "rev-vdW-DF2": 10, "PBEsol": 7.0}, "in_plane_intensity_km_per_mol": {"PBEsol": 6.4}, "bond_Å": {"r²SCAN+rVV10": 1.094, "rev-vdW-DF2": 1.103, "PBEsol": 1.104}, "force_constant_eV_per_Å2": 30.0}, {"assignment": "Si–H stretch of SiH on three Si", "at": "Si52", "modes": 1, "harmonic_per_cm": {"r²SCAN+rVV10": 2180, "rev-vdW-DF2": 2107, "PBEsol": 2101}, "with_anharmonicity_per_cm": 2102, "harmonic_with_D_per_cm": 1567, "bond_Å": {"r²SCAN+rVV10": 1.49, "rev-vdW-DF2": 1.502, "PBEsol": 1.506}, "force_constant_eV_per_Å2": 16.3}, {"assignment": "antisymmetric deformation of CH₃ on Si", "at": "C82 C86 C90", "modes": 6, "harmonic_per_cm": {"r²SCAN+rVV10": 1438, "rev-vdW-DF2": 1400, "PBEsol": 1374}, "range_per_cm": [1428, 1452], "harmonic_with_D_per_cm": 1038, "normal_intensity_km_per_mol": {"r²SCAN+rVV10": 3.7, "rev-vdW-DF2": 3.4, "PBEsol": 4.6}, "in_plane_intensity_km_per_mol": {"PBEsol": 64}}, {"assignment": "umbrella of CH₃ on Si", "at": "C82 C86 C90", "modes": 3, "harmonic_per_cm": {"r²SCAN+rVV10": 1255, "rev-vdW-DF2": 1228, "PBEsol": 1199}, "range_per_cm": [1254, 1266], "harmonic_with_D_per_cm": 993, "normal_intensity_km_per_mol": {"r²SCAN+rVV10": 4.4, "rev-vdW-DF2": 3.4, "PBEsol": 4.4}, "in_plane_intensity_km_per_mol": {"PBEsol": 64}}, {"assignment": "rock of CH₃ on Si", "at": "C82 C86 C90", "modes": 3, "harmonic_per_cm": {"r²SCAN+rVV10": 849, "rev-vdW-DF2": 833, "PBEsol": 820}, "range_per_cm": [845, 850], "harmonic_with_D_per_cm": 713, "normal_intensity_km_per_mol": {"r²SCAN+rVV10": 80, "rev-vdW-DF2": 70, "PBEsol": 76}, "in_plane_intensity_km_per_mol": {"PBEsol": 210}}, {"assignment": "rock of CH₃ on Si", "at": "C82 C86 C90", "share_percent": 52, "mixed_with": "antisymmetric Si–C stretch of CH₃ on Si (37%)", "modes": 2, "harmonic_per_cm": {"r²SCAN+rVV10": 743, "rev-vdW-DF2": 730, "PBEsol": 724}, "range_per_cm": [741, 745], "normal_intensity_km_per_mol": {"r²SCAN+rVV10": 0.3, "rev-vdW-DF2": 0.3, "PBEsol": 0.1}, "in_plane_intensity_km_per_mol": {"PBEsol": 7.7}}, {"assignment": "antisymmetric Si–C stretch of CH₃ on Si", "at": "C82 C90", "share_percent": 54, "mixed_with": "rock of CH₃ on Si (41%)", "modes": 1, "harmonic_per_cm": {"r²SCAN+rVV10": 688, "rev-vdW-DF2": 673, "PBEsol": 671}, "normal_intensity_km_per_mol": {"r²SCAN+rVV10": 0.0, "rev-vdW-DF2": 0.0, "PBEsol": 0.0}, "in_plane_intensity_km_per_mol": {"PBEsol": 13}, "bond_Å": {"r²SCAN+rVV10": 1.875, "rev-vdW-DF2": 1.886, "PBEsol": 1.878}, "force_constant_eV_per_Å2": 14.0}, {"assignment": "rock of CH₃ on Si", "at": "C82 C86 C90", "share_percent": 73, "mixed_with": "antisymmetric Si–C stretch of CH₃ on Si (24%)", "modes": 2, "harmonic_per_cm": {"r²SCAN+rVV10": 687, "rev-vdW-DF2": 675, "PBEsol": 664}, "range_per_cm": [671, 694], "harmonic_with_D_per_cm": 530, "normal_intensity_km_per_mol": {"r²SCAN+rVV10": 0.1, "rev-vdW-DF2": 0.1, "PBEsol": 0.1}, "in_plane_intensity_km_per_mol": {"PBEsol": 9.7}}, {"assignment": "symmetric Si–C stretch of CH₃ on Si", "at": "C82 C86 C90", "share_percent": 54, "mixed_with": "bend of SiH on three Si (36%)", "modes": 1, "harmonic_per_cm": {"r²SCAN+rVV10": 624, "rev-vdW-DF2": 603}, "normal_intensity_km_per_mol": {"r²SCAN+rVV10": 4.7, "rev-vdW-DF2": 3.7}, "bond_Å": {"r²SCAN+rVV10": 1.873, "rev-vdW-DF2": 1.885, "PBEsol": 1.877}, "force_constant_eV_per_Å2": 14.1}, {"assignment": "bend of SiH on three Si", "at": "Si52", "share_percent": 75, "mixed_with": "symmetric Si–C stretch of CH₃ on Si (20%)", "modes": 2, "harmonic_per_cm": {"r²SCAN+rVV10": 610, "rev-vdW-DF2": 583, "PBEsol": 579}, "range_per_cm": [607, 631], "harmonic_with_D_per_cm": 453, "normal_intensity_km_per_mol": {"r²SCAN+rVV10": 1.3, "rev-vdW-DF2": 2.1, "PBEsol": 4.6}}, {"assignment": "Si–Si stretch of Si on three C and Si", "at": "Si81", "share_percent": 65, "mixed_with": "motion of the slab's own bonds (28%)", "coupling_percent": 7, "modes": 1, "harmonic_per_cm": {"r²SCAN+rVV10": 441, "rev-vdW-DF2": 428, "PBEsol": 428}, "harmonic_with_D_per_cm": 429, "normal_intensity_km_per_mol": {"r²SCAN+rVV10": 0.2, "rev-vdW-DF2": 0.2, "PBEsol": 0.1}, "bond_Å": {"r²SCAN+rVV10": 2.365, "rev-vdW-DF2": 2.375, "PBEsol": 2.372}, "force_constant_eV_per_Å2": 8.0}], "agreement": "rev-vdW-DF2's wavenumbers lie a mean 2.7% below r²SCAN+rVV10's, and it agrees on the order of 15 of 15 pairs of bands 20 to 200 cm⁻¹ apart. PBEsol's wavenumbers lie a mean 3.3% below r²SCAN+rVV10's, and it agrees on the order of 11 of 11 pairs of bands 20 to 200 cm⁻¹ apart.", "positions_Å": "Si52 4.90 3.25 13.68; Si55 8.68 -0.51 13.77; H76 5.23 2.91 15.09; Si81 8.47 -0.06 16.08; C82 7.52 -1.44 16.92; H83 7.58 -1.31 18.01; H84 6.47 -1.43 16.63; H85 7.93 -2.42 16.68; C86 7.60 1.58 16.36; H87 7.63 1.84 17.42; H88 8.07 2.39 15.80; H89 6.55 1.52 16.06; C90 10.19 0.02 16.83; H91 10.80 0.81 16.39; H92 10.10 0.23 17.90; H93 10.73 -0.93 16.72"}, "difference_spectrum": {"about": "r²SCAN+rVV10's harmonic spectrum of the moving groups alone, after the step less before, for a field along the normal, with Gaussian lines 20 cm⁻¹ wide at half height. These are its largest peaks above 950 cm⁻¹ that come from the bands given, each as the km/mol of one line of the same height. A band that only shifts makes a loss beside a gain, though one of the two can be too low or too weak to be listed. Gases aren't included. Nor are any groups that were held, whose intensities can change by as much or more, as an adsorbate screens or turns them.", "peaks": [{"per_cm": 3090, "mostly": "antisymmetric C–H stretch of CH₃ on Si"}, {"per_cm": 3010, "gain": 9.6, "mostly": "symmetric C–H stretch of CH₃ on Si"}, {"per_cm": 2181, "mostly": "Si–H stretch of SiH on three Si"}, {"per_cm": 2157, "mostly": "Si–H stretch of SiH on three Si"}, {"per_cm": 1451, "gain": 3.2, "mostly": "antisymmetric deformation of CH₃ on Si"}, {"per_cm": 1257, "gain": 3.5, "mostly": "umbrella of CH₃ on Si"}], "held_groups": "By PBEsol's forces in fields of ±0.1 V/Å, and with each bond as a local mode, the held bonds' stretches' summed normal intensity goes from 82 to 70 km/mol for 6 Si–H."}, "run_times": ["r²SCAN+rVV10 relaxation in VASP, after a rough warm-up in PBEsol, 2 runs (80 to 92 atoms): 353 to 512 s each on 32 vCPUs (AMD EPYC, Intel Xeon).", "r²SCAN+rVV10 force constants and dipole derivatives by finite differences in VASP, after a rough warm-up in PBEsol, 6 runs (80 to 92 atoms): 1,701 to 6,588 s each on 32 vCPUs (AMD EPYC, Intel Xeon).", "r²SCAN+rVV10 forces in two fields along the normal in VASP, after a rough warm-up in PBEsol, 2 runs (80 to 92 atoms): 317 to 449 s each on 32 vCPUs (AMD EPYC).", "rev-vdW-DF2 relaxation in VASP, after a rough warm-up in PBEsol, 2 runs (80 to 92 atoms): 439 to 807 s each on 16 vCPUs (AMD EPYC, Intel Xeon).", "rev-vdW-DF2 force constants and dipole derivatives by finite differences in VASP, after a rough warm-up in PBEsol, 4 runs (80 to 92 atoms): 1,225 to 7,192 s each on 16 vCPUs (AMD EPYC).", "rev-vdW-DF2 forces in two fields along the normal in VASP, after a rough warm-up in PBEsol, 2 runs (80 to 92 atoms): 398 to 817 s each on 16 vCPUs (Intel Xeon).", "PBEsol relaxation in VASP, after a rough warm-up in PBEsol, 2 runs (80 to 92 atoms): 270 to 385 s each on 16 vCPUs (AMD EPYC).", "PBEsol force constants and dipole derivatives by finite differences in VASP, after a rough warm-up in PBEsol, 4 runs (80 to 92 atoms): 850 to 5,289 s each on 16 vCPUs (AMD EPYC, Intel Xeon).", "PBEsol Born charges by perturbation theory in VASP, after a rough warm-up in PBEsol, 2 runs (80 to 92 atoms): 1,011 to 1,192 s each on 16 vCPUs (AMD EPYC, Intel Xeon).", "PBEsol forces in two fields along the normal in VASP, after a rough warm-up in PBEsol, 2 runs (80 to 92 atoms): 228 to 549 s each on 16 vCPUs (AMD EPYC)."]}